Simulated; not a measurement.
{"formula": "Hf3Pd2Si4", "space_group": "C2/m", "property": "optical response and colour of a metal", "method": {"name": "r²SCAN", "program": "dft", "known_error": "In our tests on 21 metals, its reflectance near 633 nm missed the measured one by 4 percentage points in the median, but by 19 to 28 in copper, TiN and AuAl₂, and in an earlier test by 38 in VN."}, "notes": ["The spectrum is that of independent particles, without local fields or spin–orbit coupling. The free electrons' damping isn't calculated, but taken as 0.1 eV. The transitions between bands are smeared by 0.1 eV, and their lifetimes, which would smooth peaks and dips, are left out.", "A reflectance is a flat surface's at normal incidence, and the colour is that of its mirror reflection in daylight. They and ε are means over polarisations. The film is free-standing and has that mean ε, and the sunlight is AM1.5G. The sphere is far smaller than the wavelength, and a value for a range is a mean over photon energy.", "The lowest plasmon is taken as the first energy at which ε₁ rises through zero with an ε₂ under 2, or under 5 if that zero is sharp. The strongest peak of energy loss can lie far higher. Over 8 eV ε₁ often grazes zero, so the plasmon can be many eV wide, and another zero could have counted. Its energy hasn't been tested against measurement."], "structure": {"cell": {"a": 10.049, "b": 3.968, "c": 7.828, "beta": 110.95}, "sites": [["Hf", "2a", 0, 0, 0], ["Hf", "4i", 0.3734, 0, 0.3031], ["Pd", "4i", 0.3318, 0, 0.6719], ["Si", "4i", 0.0823, 0, 0.4194], ["Si", "4i", 0.2785, 0, 0.9379]], "relaxed_in": "r²SCAN", "starting_structure": "a calculated one from the Alexandria database"}, "values": {"unscreened_plasma_energy_of_free_electrons_eV": 3.06, "least_unscreened_plasma_energy_over_polarisations_eV": 2.8, "polarisation_of_plasmon_and_onset": "in the direction in which the crystal conducts best", "lowest_plasmon_eV": 18.69, "interband_onset_eV": null, "reflectance_percent": {"450 nm": 48, "550 nm": 50, "633 nm": 52, "650 nm": 53}, "permittivity_at_633_nm": {"ε1": 2.5, "ε2": 21}, "interband_ε2": {"0.5 eV": 69, "0.75 eV": 39, "1 eV": 29, "1.25 eV": 27, "1.5 eV": 26, "2 eV": 20, "3 eV": 14, "5 eV": 10}, "colour_CIELAB": {"L*": 76, "a*": 0, "b*": 3, "C*": 3}, "sunlight_absorbed_by_an_opaque_piece_percent": 45, "daylight_through_a_10_nm_film_percent": 24, "width_of_hyperbolic_range_eV": 0.0, "absorption_of_a_small_sphere_in_water_um2_per_um3": {"400 to 700 nm": 14, "700 to 1350 nm": 4.9}, "mean_interband_ε2_from_800_to_2500_nm": 35}, "ground_state": {"method": "r²SCAN", "program": "dft", "energy_above_hull_meV_per_atom": 91, "magnetic_order": "none"}, "notes_on_the_results": {"notes": ["The free electrons' plasma energy is 3.06 eV (3.5 at 49° from a, 2.9 at 28° from c and 2.8 along b). The plasmon is given for light polarised in the direction in which the crystal conducts best. That polarisation's ε₁ first rises through zero at 1.32 eV, but with an ε₂ of 24 that is too damped to count as a plasmon. The lowest zero that is sharp, or has little loss, is the plasmon at 18.69 eV.", "For light polarised in the direction in which the crystal conducts best, the ε₂ of the transitions between bands is already over 1 at 0.3 eV, the lowest energy that is looked at, so no onset is given. A clear window, in which it stays under 1 just above the plasmon, is looked for only where the plasmon lies under 5 eV.", "At 633 nm, depending on the polarisation, the reflectance runs from 47 to 56%, a contrast of 8 points by the unrounded values.", "The absorption of a small sphere of it in water has no strong, clear peak between 0.5 and 5 eV, but rises to 48 μm² per μm³ by 5 eV. The sphere's plasmon needs ε₁ near −3.5 and a small ε₂.", "From 4.40 eV to 6.16 eV, ε₁ is negative for one polarisation and positive for another, and that is the widest of several such stretches. But to count as hyperbolic it has to be larger in size than ε₂ in both, and no such range is 0.05 eV wide. Within that stretch it comes nearest at 4.99 eV, where ε is −1.0 + 9.4i at 5° from a and 1.1 + 9.9i nearly perpendicular to the ab plane."]}, "run_times": {"this_property": ["r²SCAN single point with independent-particle optics (9 atoms, 480 k-points, 240-point k-mesh for the optics, 135 bands, k·p interpolation between the k-points): 65 s on 16 vCPUs (Intel Xeon)."]}}